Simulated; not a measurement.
{"step": "Ni(CO)* → Ni* + CO*", "covered_by": "Si*, 12 in the cell, or 10.4 a nm²", "face": "NiSi₂(111)", "about": "Part of a network of reactions for the thermal atomic layer deposition of NiSi2 on itself. The slab was cut from the crystal at rev-vdW-DF2's lattice (a = 5.437 Å), and is 10.9 Å thick, with its lowest 50% of atoms held and Si outermost. In rev-vdW-DF2 it had the lowest surface energy of 18 endings of 9 low-index faces that aren't polar, each in its smallest cell, at chemical potentials midway between those of the film's equilibria with its two neighbouring solids. In rev-vdW-DF2's tests of this slab with Cl, CO and an adatom, a finer k-mesh than the energies' moved an energy of adsorption by up to 0.02 eV (2.5%), a wider cell (where the site was the same) by 0.009 eV (1.1%), and more held layers by 0.01 eV (1.2%), where the percentages are of those energies' mean size.", "method": "Plane-wave PAW DFT in our DFT code. rev-vdW-DF2 made the structures and vibrations, from starts that learned potentials proposed, and r²SCAN+rVV10, optB88-vdW and RPBE are single points on those structures. optB88-vdW is close kin to rev-vdW-DF2, so their agreement shows little. RPBE has no dispersion, so it binds large fragments too weakly, to the slab and to each other. A star marks what is adsorbed. Energies are electronic, with no zero-point energy unless they say so. PET-MAD ran with D3 dispersion. The slab is Ni36Si72, with its lowest 54 atoms held, in a cell of 1.15 nm² by 27.5 Å, with a dipole correction. Its k-mesh is 2×2 shifted for structures and 3×3 shifted for energies, which are extrapolated from a Gaussian smearing of 0.2 eV. Each energy had a search for lower electronic states. rev-vdW-DF2's also tested for a magnet, and the other methods have spin only where it found one. In a bond or a structure the slab's atoms are marked (s) and the layer's (l), and z is from the slab's highest atom under the layer alone. Atoms count as bonded within 1.22 times the sum of their covalent radii plus 0.1 Å, and hollows of different stacking aren't told apart. Wavenumbers are with the slab held still, so by the reduced mass the stretch of a bond to one of its atoms is too low, by up to about half where that atom is much the lighter. The layer is held still too, so the stretch of a heavy atom's bond to one of its light atoms can be several times too low. The layer serves as the surface. Its atoms stay near their places in the lowest arrangement found in which all touch the slab, and none of the slab's moves by over about 1.8 Å. Each energy is taken against that layer alone. Whatever the equation names is added to the whole layer. Whether such a layer would form, or last at a process's temperature, isn't tested here. Each reactant and product is at its lowest found, in a cell of its own with the whole layer.", "the_layer_alone_in_rev-vdW-DF2": {"copies_by_their_bonds": {"Si to 1 Si": 6, "Si to 1 Ni and 3 Si": 3, "Si to 1 Ni and 1 Si": 3}, "contacts_of_bonding_length_between_copies": {"Si–Si": 15}}, "search": "The learned potential PET-MAD began 18 scans and 40 guesses with the bonds half made, and refined the lowest. DFT tried 4 of its lowest paths, and a lower one may exist. Moves between sites are taken to be faster than the step.", "known_errors": ["Against 15 barriers of small molecules on Ru, Rh, Ir and NiAl, derived from measurements (three are those of functionals that match molecular beams, one of them RPBE), the mean absolute error was 0.41 eV (46% of the mean size) in rev-vdW-DF2, 0.50 (55%) in r²SCAN+rVV10, 0.35 (39%) in optB88-vdW and 0.16 (18%) in RPBE. On average rev-vdW-DF2 put the 7 from the gas 0.56 eV (77%) too low, the 5 splittings on the surface 0.29 eV (31%) too low and the 3 recombinations 0.28 eV (22%) too high. In rev-vdW-DF2, 29 differences between them of over 0.2 eV (0.87 on average) were 58% off, and 86% had the right sign. So rev-vdW-DF2 missed our pass mark (0.2 eV and 25%, with differences under 50% off and 85% right in sign). RPBE met it. Trends between faces are barely tested. No measured case had a halogen, a precursor or a large ligand, or was on Mo or a silicide.", "In all 26 whole reactions that were checked against tabulated enthalpies (of metal halides, carbonyls and RuO₄), all four methods put the way from the gaseous precursor to the film too far uphill, by a mean 1.6 to 1.9 eV a molecule (47% to 57% of the mean size). Their spread doesn't show this error, and how it's shared among the steps is unknown.", "That check is of clean faces. Among spectators only two values were checked, water's binding among O on Ru and CO's barrier to burning among O on Rh (with 0.44 of a layer, against the measured 0.5), and the mean absolute error was 0.18 eV (20% of the mean size) in rev-vdW-DF2, 0.33 (37%) in r²SCAN+rVV10, 0.18 (21%) in optB88-vdW and 0.27 (30%) in RPBE. These are too few for a pass.", "A lower arrangement may exist. A fragment that is no step's reactant has seldom had such a start.", "Of 161 random states and tops on covered faces, a search twice as long from another seed found one lower by over 0.1 eV for 29 (18%), by 1.12 eV at most, and only a higher one for 25. It found one for 1 of the 2 that had none.", "In 14 random cases with no spin in the narrower cells, VASP's r²SCAN+rVV10 gave the saddles' heights over their two ends within 0.008 eV of this program's on average (1.0% of their mean size), and 0.04 eV at worst."], "outcome": "The top is a saddle that was converged on DFT's forces, with a negative curvature along its mode. DFT relaxations from its two sides gave the structures before and after it. Those could stop at 0.05 eV/Å, so either may be a shelf and no true minimum.", "top_above_the_reactants_eV": {"covered": {"rev-vdW-DF2": 1.37, "r²SCAN+rVV10": 1.45, "optB88-vdW": 1.34, "RPBE": 1.44, "range": "0.11 eV, 8% of their mean size (0.11 eV without RPBE)"}, "clean": {"rev-vdW-DF2": 1.35, "r²SCAN+rVV10": 1.49, "optB88-vdW": 1.3, "RPBE": 1.38}}, "top_above_the_products_eV": {"covered": {"rev-vdW-DF2": 0.14, "r²SCAN+rVV10": 0.25, "optB88-vdW": 0.05, "RPBE": 0.34, "range": "0.29 eV, 149% of their mean size (0.20 eV without RPBE)"}, "clean": {"rev-vdW-DF2": 0.08, "r²SCAN+rVV10": 0.14, "optB88-vdW": 0.06, "RPBE": 0.09}}, "reaction_energy_eV": {"covered": {"rev-vdW-DF2": 1.22, "r²SCAN+rVV10": 1.21, "optB88-vdW": 1.29, "RPBE": 1.1, "range": "0.19 eV, 16% of their mean size (0.08 eV without RPBE)", "signs": "agree"}, "clean": {"rev-vdW-DF2": 1.27, "r²SCAN+rVV10": 1.35, "optB88-vdW": 1.24, "RPBE": 1.28}}, "rise_of_the_top_from_the_clean_face_eV": {"rev-vdW-DF2": 0.28, "r²SCAN+rVV10": 0.46, "optB88-vdW": 0.24, "RPBE": 0.55, "range": "0.31 eV, 81% of their mean size (0.22 eV without RPBE)", "signs": "agree"}, "rates": {"about": "By transition-state theory, at kT/h over the highest in free energy of the top and the two sides, with no tunnelling, diffusion or count of equivalent paths. Where two fragments meet, a constant is per site, and is to be multiplied by both coverages. The adsorbate's atoms vibrate harmonically on a rigid slab, with imaginary modes and those under 50 cm⁻¹ raised to that, which understates the entropy of what is loosely bound. They leave out the layer's own vibrations and the entropy of its arrangements.", "°C": [200, 300, 400], "forward": {"rev-vdW-DF2_zero_point_change_to_the_top_eV": -0.04, "rev-vdW-DF2_prefactor_over_the_top_at_300_°C_per_s": "1.6e+12", "log10_rate_constant_per_s": {"rev-vdW-DF2": [-2.0, 0.5, 2.3], "r²SCAN+rVV10": [-2.9, -0.3, 1.6], "optB88-vdW": [-1.7, 0.7, 2.5], "RPBE": [-2.8, -0.1, 1.7], "range": [1.2, 1.0, 0.9], "range_without_RPBE": [1.2, 1.0, 0.9]}}, "backward": {"rev-vdW-DF2_zero_point_change_to_the_top_eV": 0.01, "rev-vdW-DF2_prefactor_over_the_top_at_300_°C_per_s": "1.7e+11", "log10_rate_constant_per_s": {"rev-vdW-DF2": [9.6, 9.9, 10.1], "r²SCAN+rVV10": [8.5, 9.0, 9.3], "optB88-vdW": [10.6, 10.7, 10.8], "RPBE": [7.6, 8.2, 8.6], "range": [3.0, 2.5, 2.2], "range_without_RPBE": [2.1, 1.7, 1.5]}}}, "in_rev-vdW-DF2": {"apart": {"Ni(CO)*": "Ni to 1 Ni and 4 Si", "Ni*": "Ni to 6 Si", "CO*": "no bond to the slab"}, "along_the_path": {"before": {"eV_against_the_top_on_the_structures_mesh": -1.36, "parting_Ni1–C2_Å": 1.76, "bonded": "Ni to 1 Ni and 4 Si"}, "top": {"eV_against_the_top_on_the_structures_mesh": 0.0, "parting_Ni1–C2_Å": 2.59, "bonded": "Ni to 1 Ni and 3 Si; C to 2 Si"}, "after": {"eV_against_the_top_on_the_structures_mesh": -0.11, "parting_Ni1–C2_Å": 3.34, "bonded": "Ni to 1 Ni and 4 Si; C to 2 Si"}}, "at_the_top": {"bonds_to_the_slab_Å": {"Ni1–Si(l)": [2.25], "Ni1–Si(s)": [2.26, 2.3], "Ni1–Ni(s)": [2.43], "C2–Si(s)": [2.21], "C2–Si(l)": [2.21]}, "own_bonds_Å": {"C2–O3": 1.19}, "bader_charge_e": -0.83, "bader_charges_e": {"Ni1": -0.22, "C2": 0.48, "O3": -1.09}, "work_function_eV": {"the_layer_alone": 4.8, "with_it": 4.8}, "wavenumbers_cm-1": "59i 75 146 185 208 217 283 391 1715", "structure_Å": "Ni1 0.00 0.00 1.49; C2 -2.41 -0.04 2.45; O3 -2.48 -0.66 3.46; Ni(s) 0.17 -0.59 -0.85; Si(s) -1.81 -1.11 0.61; Si(s) 0.22 1.65 -0.04; Si(l) 0.37 2.02 2.42; Si(l) -3.41 1.90 2.09"}}, "notes": ["CO* is bound differently on the clean face (C to 1 Si), so the two faces' values are of unlike states.", "The clean face's top is no saddle."], "notes_on_the_results": {"doubts": ["The top moves an atom of the slab or the layer by 0.82 Å, so it doesn't simply lie on the face as that was cut."]}, "run_times": ["a search for a fragment's layers with the learned potential PET-MAD (129 atoms): 3,088 s on 16 vCPUs (AMD EPYC).", "anneals by molecular dynamics, and relaxations with a learned potential, and not DFT (120 atoms): 154 s on one shared H100.", "relaxations with a learned potential, and not DFT (120 atoms): 1 s on one shared H100.", "rev-vdW-DF2 relaxation of a slab in our DFT code, 5 runs (120 atoms): 58 to 114 s each on 16 vCPUs (AMD EPYC, Intel Xeon).", "rev-vdW-DF2 single point on a slab in our DFT code, with a search for lower electronic states, 3 runs (120 to 123 atoms): 66 to 654 s each on 16 vCPUs (AMD EPYC, Intel Xeon).", "a search for a fragment's poses with the learned potential PET-MAD (123 atoms): 1,248 s on 16 vCPUs (Intel Xeon).", "a search for a step's saddles with the learned potential PET-MAD (123 atoms): 4,232 s on 16 vCPUs (AMD EPYC).", "rev-vdW-DF2 search for a saddle and its ends in our DFT code, with the learned potential PET-MAD choosing the steps (123 atoms): 1,878 s on 16 vCPUs (AMD EPYC).", "r²SCAN+rVV10 single point on a slab in our DFT code, with a search for lower electronic states, 2 runs (120 to 123 atoms): 162 to 190 s each on 16 vCPUs (AMD EPYC).", "optB88-vdW single point on a slab in our DFT code, with a search for lower electronic states, 2 runs (120 to 123 atoms): 49 to 112 s each on 16 vCPUs (AMD EPYC).", "RPBE single point on a slab in our DFT code, with a search for lower electronic states, 2 runs (120 to 123 atoms): 46 to 62 s each on 16 vCPUs (AMD EPYC).", "rev-vdW-DF2 force constants of an adsorbate by finite differences in our DFT code (123 atoms): 640 s on 16 vCPUs (Intel Xeon)."]}